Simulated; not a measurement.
{"formula": "CaCu2GeS4", "space_group": "I-42m", "property": "effective masses", "method": {"name": "r²SCAN without spin–orbit coupling or phonons, as the bare bands' conductivity masses, averaged over each edge's carriers at 300 K", "program": "The DFT code and BoltzTraP2 26.3.1", "known_error": "In our tests against HSE06 with spin–orbit coupling, r²SCAN's mean masses were 8% off for the electrons of 12 semiconductors and 13% off for the holes of nine, which were mostly too light."}, "notes": ["A carrier's mass is the harmonic mean over directions.", "The distance to the next band is the least at one k-point, among the states within 0.1 eV of the edge.", "Coordinates of k are in the reciprocal axes of the conventional cell.", "The remaining notes are on the crystal's structure and ground state.", "r²SCAN puts Cu's and Ag's filled d levels too high, so such a compound's gap is typically 0.6 to 1.1 eV too narrow, and can close."], "caution": "Some of these results are doubtful; see the notes after them.", "structure": {"cell": {"a": 5.884, "c": 9.432}, "sites": [["Ca", "2a", 0, 0, 0], ["Cu", "4d", 0, 0.5, 0.25], ["Ge", "2b", 0, 0, 0.5], ["S", "8i", 0.2134, 0.2134, 0.3579]], "relaxed_in": "r²SCAN", "starting_structure": "a calculated one from the Alexandria database"}, "values": {"electron_mass_mₑ": 0.64, "electron_masses_by_direction_mₑ": {"in the ab plane": 0.66, "along c": 0.61}, "electron_density_of_states_mass_mₑ": 0.84, "effective_density_of_conduction_states_at_300_K_per_cm3": 1.9e+19, "conduction_bottom_at": "zone-boundary point k = (0, 0, 1)", "distance_to_the_next_conduction_band_eV": 0.54, "hole_mass_mₑ": 1.0, "hole_masses_by_direction_mₑ": {"in the ab plane": 1.2, "along c": 0.82}, "hole_density_of_states_mass_mₑ": 1.7, "effective_density_of_valence_states_at_300_K_per_cm3": 5.4e+19, "valence_top_at": "zone-boundary point k = (0.5, 0.5, 0)", "distance_to_the_next_valence_band_eV": 0.23}, "ground_state": {"method": "r²SCAN", "program": "dft", "energy_above_hull_meV_per_atom": 65, "magnetic_order": "none"}, "notes_on_the_results": {"notes": ["HSE06 puts the conduction bottom at Γ, so the electrons' masses may differ from these."]}, "run_times": {"this_property": ["r²SCAN single point with band energies, 2 runs (8 atoms, 75 k-points): 6 s (bands at 40 k-points) and 12 s (bands at 39 k-points) on 4 vCPUs (AMD EPYC).", "r²SCAN single point with band energies, 4 runs (8 atoms, 75 k-points): from 11 s (bands at 237 k-points) to 15 s (bands at 320 k-points) on 16 vCPUs (AMD EPYC), summing to 52 s.", "BoltzTraP2, band interpolation and Boltzmann transport (8 atoms, 4 bands, 529 irreducible k-points): 17 s on 4 vCPUs (AMD EPYC).", "Together these used 16 vCPU-minutes."]}}